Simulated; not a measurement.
{"formula": "LaNiCu2Ga", "space_group": "Imm2", "property": "electric field gradients and quadrupole couplings", "method": {"name": "r²SCAN", "program": "our DFT code", "known_error": "In our tests on 74 crystals, 83 quadrupole couplings of various elements lay typically 10% from the measured ones, and within 25% four times in five, though small ones can be far off."}, "notes": ["The gradients are for atoms at rest. Vzz is the tensor's principal value of largest size. A coupling is the size of eQVzz/h, for the isotope's tabulated quadrupole moment Q (Stone, IAEA, INDC(NDS)-0833, 2021). A site's number counts its element's sites in the structure's order.", "The gradient at Ni is less sure than the known error says. In our repeats of gradients over 0.3 × 10²¹ V/m² that passed our other checks, our DFT code's and VASP's sizes differed by over a quarter at 17 of 48 sites of Ni and 12 of 44 of Ir, against 4% of all others."], "caution": "Some of these results are doubtful; see the notes after them.", "values": {"sites": {"La": {"Vzz_1e21_V_per_m2": 4.26, "asymmetry": 0.56, "isotope": "139La", "quadrupole_coupling_size_MHz": 21.2, "highest_NQR_line_MHz": 4.39}, "Ni": {"Vzz_1e21_V_per_m2": -2.57, "asymmetry": 0.43, "isotope": "61Ni", "quadrupole_coupling_size_MHz": 10.1, "highest_NQR_line_MHz": 5.19}, "Cu1": {"Vzz_1e21_V_per_m2": -3.31, "asymmetry": 0.78, "Vzz_axis": "along c (towards a neighbouring Ni)", "isotope": "63Cu", "quadrupole_coupling_size_MHz": 17.6, "highest_NQR_line_MHz": 9.66}, "Cu2": {"Vzz_1e21_V_per_m2": 2.12, "asymmetry": 0.86, "Vzz_axis": "along c", "isotope": "63Cu", "quadrupole_coupling_size_MHz": 11.3, "highest_NQR_line_MHz": 6.3}, "Ga": {"Vzz_1e21_V_per_m2": -3.54, "asymmetry": 0.64, "isotope": "69Ga", "quadrupole_coupling_size_MHz": 14.6, "highest_NQR_line_MHz": 7.8}}}, "structure": {"cell": {"a": 4.004, "b": 4.128, "c": 10.375}, "sites": [["La", "2a", 0, 0, 0], ["Ni", "2a", 0, 0, 0.3859], ["Cu", "2a", 0, 0, 0.6214], ["Cu", "2b", 0, 0.5, 0.2582], ["Ga", "2b", 0, 0.5, 0.7558]], "relaxed_in": "r²SCAN", "starting_structure": "a calculated one from the Alexandria database"}, "ground_state": {"method": "r²SCAN", "program": "our DFT code", "energy_above_hull_meV_per_atom": 81, "magnetic_order": "none"}, "notes_on_the_results": {"notes": ["By Löwdin's projections, Cu1's d orbitals hold 9.71 electrons, and dxy + dx²−y² − (dxz + dyz)/2 − dz² is −0.01, with z along the axis of Vzz; Cu2's d orbitals hold 9.74 electrons, and dxy + dx²−y² − (dxz + dyz)/2 − dz² is −0.01, with z along the axis of Vzz. These counts move charge from anions to cations, so they compare only between sites with like neighbours, and to about 0.03 electron. A positive imbalance makes Vzz more positive, but uneven p orbitals, which aren't counted, often outweigh it.", "At La, Ni and Ga, a coarser mesh of k-points may change the gradient by up to a quarter, or by 0.04 × 10²¹ V/m² where it is small.", "Where the asymmetry is near 1, Vzz's sign and axis say little."]}, "run_times": {"this_property": ["Our DFT code, r²SCAN single point with electric field gradients (5 atoms, 4,608 k-points): 41 s on 16 vCPUs (AMD EPYC).", "Our DFT code, r²SCAN single point with electric field gradients (5 atoms, 2,304 k-points): 70 s on 4 vCPUs (AMD EPYC).", "Our DFT code, r²SCAN single point (5 atoms, 1,125 k-points): 44 s on 4 vCPUs (AMD EPYC).", "Together these used 19 vCPU-minutes."]}}